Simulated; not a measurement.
{"formula": "La3YS6", "space_group": "R-3", "property": "Seebeck coefficient against doping and temperature", "of": {"carriers": "holes"}, "method": {"name": "Boltzmann equation at a constant relaxation time, on HSE06's bands with spin–orbit coupling, as our own script fitted them to its levels and r²SCAN's", "program": "The DFT code and BoltzTraP2 26.3.1", "known_error": "In our only tests with gaps over 1 eV in r²SCAN, on three oxides and TiCoSb, whose gaps reach 2.2 eV, it fell short of all 14 measured coefficients, typically by a third. Our checks add no k-points between the lines that a note describes, so a value can occasionally be off by several times what they show, above all where many bands cross near an edge, as in a supercell."}, "notes": ["Each mass is that of one parabolic band with as many holes and the same conductivity or Seebeck coefficient.", "The values without an axis are for grains of all orientations side by side.", "While one sign of carrier conducts, the coefficient depends on how the relaxation time changes with energy, and not on its length. The second set of values has scattering in proportion to the density of states, which in doped crystals missed measurements by more, nearly always falling short, and sometimes had the wrong sign.", "Doping only moves the Fermi level in the static crystal's bands, which is crude at 10²¹ per cm³. Phonon drag and polarons are left out, and whether the crystal can be so doped or so heated isn't calculated.", "The remaining notes are on the crystal's structure and ground state.", "The gap in r²SCAN+rVV10 is typically 20 to 30% too narrow, by our tests."], "caution": "Some of these results are doubtful; see the notes after them.", "structure": {"cell": {"a": 11.959, "c": 13.935}, "sites": [["La", "18f", 0.0475, 0.2698, 0.2012], ["Y", "3a", 0, 0, 0], ["Y", "3b", 0, 0, 0.5], ["S", "18f", 0.0242, 0.2083, 0.4003], ["S", "18f", 0.0308, 0.1909, 0.8807]], "relaxed_in": "r²SCAN+rVV10", "starting_structure": "a calculated one from the Alexandria database"}, "values": {"net_doping_per_cm3": [1e+18, 1e+19, 1e+20, 1e+21], "seebeck_coefficient_microvolt_per_K": {"300 K": [578, 384, 214, 94], "600 K": [720, 522, 328, 153], "900 K": [779, 581, 384, 195]}, "seebeck_coefficient_with_scattering_by_density_of_states_microvolt_per_K": {"300 K": [462, 267, 93, 1], "600 K": [605, 407, 214, 60], "900 K": [684, 486, 290, 116]}, "seebeck_coefficient_by_axis_microvolt_per_K": {"a": {"300 K": [577, 383, 213, 90], "600 K": [714, 516, 322, 145], "900 K": [769, 571, 374, 183]}, "c": {"300 K": [586, 392, 222, 118], "600 K": [753, 555, 362, 193], "900 K": [822, 624, 427, 240]}}, "conductivity_over_relaxation_time_1e18_per_ohm_m_s": {"300 K": [0.014, 0.14, 1.2, 7.8], "600 K": [0.0076, 0.076, 0.73, 5.7], "900 K": [0.0053, 0.052, 0.52, 4.5]}, "conductivity_over_relaxation_time_by_axis_1e18_per_ohm_m_s": {"a": {"300 K": [0.019, 0.18, 1.6, 10], "600 K": [0.0096, 0.096, 0.92, 7.0], "900 K": [0.0064, 0.064, 0.63, 5.3]}, "c": {"300 K": [0.0058, 0.057, 0.51, 3.4], "600 K": [0.0036, 0.036, 0.35, 3.0], "900 K": [0.003, 0.03, 0.29, 2.8]}}, "fermi_level_below_the_valence_band_top_eV": {"300 K": [-0.1, -0.04, 0.02, 0.11], "600 K": [-0.3, -0.18, -0.06, 0.08], "900 K": [-0.52, -0.34, -0.16, 0.03]}, "conductivity_mass_in_electron_masses": {"300 K": [1.9, 2.0, 2.3, 3.6], "600 K": [3.7, 3.7, 3.9, 5.0], "900 K": [5.4, 5.4, 5.5, 6.3]}, "seebeck_mass_in_electron_masses": {"300 K": [1.9, 2.0, 2.3, 3.3], "600 K": [2.9, 2.9, 3.0, 3.1], "900 K": [3.0, 3.0, 3.1, 3.1]}, "highest_power_factor_over_relaxation_time_1e10_W_per_m_K2_s": {"300 K": 7.8, "600 K": 14, "900 K": 17}, "doping_at_that_power_factor_per_cm3": {"300 K": 5e+20, "600 K": 8e+20, "900 K": 1e+21}, "seebeck_coefficient_at_that_power_factor_microvolt_per_K": {"300 K": 129, "600 K": 172, "900 K": 195}, "gap_of_these_bands_eV": 3.67}, "ground_state": {"method": "r²SCAN+rVV10", "program": "dft", "energy_above_hull_meV_per_atom": 64, "magnetic_order": "none"}, "notes_on_the_results": {"notes": ["The bands are r²SCAN's, corrected by a fit to HSE06's own levels at 46 k-points. Near the edges the fit misses a point that is left out of it by about 7 meV, on average.", "The bands have a gap of 3.67 eV, against a gap of 3.08 eV in r²SCAN with spin–orbit coupling. HSE06 places f bands only roughly, so these results would be unreliable if the narrow f bands of La lay near a band edge, which this calculation doesn't tell.", "Within 0.3 eV of their top, the valence bands have maxima at Γ (one valley), at Γ (one valley, 0.07 eV lower), at Γ (one valley, 0.19 eV lower) and at a point near k = (0.88, −0.69, 0.13) (6 valleys, 0.27 eV lower). Here k is in the reciprocal axes of the conventional cell. Valleys with a barrier of under 15 meV between them count as one. Where two bands cross, the interpolation can make the crossing look like a valley.", "The sums count the calculated bands' states within 1.2 eV of the band edges, with BoltzTraP2's limit on the Fermi function's argument (fd._FD_XMAX) set to 60. For the second set, our script finds the mean squared velocity at each energy in bins of 0.005 meV, on up to eight randomly shifted k-meshes.", "BoltzTraP2 interpolated the bands from 1,550 k-points that symmetry leaves distinct, and misses further points near the edges by about 1 meV. The crystal's lattice planes lie up to 8.3 Å apart, so each k-point near a band edge was put on a line of 16 across the zone, at right angles to those planes. As a check, the sums were repeated with lines of half as many, with other random shifts. That changes the given tables of Seebeck coefficients and conductivities by 1% or less, with a coefficient's size taken as at least 86 μV/K and at most 500.", "The highest power factor is sought among the dopings of 10¹⁷ to 10²¹ per cm³ that give the coefficient the carriers' own sign, and leave the Fermi level within 0.5 eV of the gap. At 900 K it is still rising at one of those limits."]}, "run_times": {"this_property": ["r²SCAN single point (20 atoms, 3×3×3 k-mesh): 15 s on 4 vCPUs (AMD EPYC).", "r²SCAN single point (20 atoms, 81 k-points): 8 s on 16 vCPUs (AMD EPYC).", "r²SCAN single point with band energies (20 atoms, 3×3×3 k-mesh, bands at 34 k-points): 17 s on 16 vCPUs (AMD EPYC).", "r²SCAN single point with band energies (20 atoms, 3×3×3 k-mesh, bands at 4 k-points): 13 s on 4 vCPUs (AMD EPYC).", "r²SCAN+SOC single point with band energies, 6 runs (20 atoms, 3×3×3 k-mesh): from 16 s (bands at 20 k-points) to 2.2 min (bands at 83 k-points) on 16 vCPUs, summing to 4.3 min.", "Gaussian-process model of a hybrid's correction to the bands, 4 runs: 1 to 3 s each on 4 vCPUs (AMD EPYC), summing to 7 s.", "HSE06+SOC single point with band energies, 4 runs (20 atoms, 2×2×2 k-mesh, light settings): from 1.9 min (bands at 9 k-points) to 5.5 min (bands at 12 k-points) on 32 vCPUs, summing to 18 min.", "r²SCAN+SOC single point with band energies, 18 runs (20 atoms, 3×3×3 k-mesh): from 2.2 min (bands at 80 k-points) to 7.3 min (bands at 81 k-points) on 16 vCPUs (Intel Xeon), summing to 74 min.", "BoltzTraP2, band interpolation and Boltzmann transport, 2 runs (20 atoms, 25 bands): 22 s (742 irreducible k-points) and 29 s (1,550 irreducible k-points) on 4 vCPUs (AMD EPYC).", "BoltzTraP2, band interpolation and search for valleys (20 atoms, 25 bands, 107 irreducible k-points): 3 s on 4 vCPUs (AMD EPYC).", "Together these used 31 vCPU-hours."]}}